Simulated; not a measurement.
{"formula": "Gd4Si3S12", "space_group": "R3c", "property": "altermagnetism and spin splitting", "method": {"name": "r²SCAN", "program": "dft", "known_error": "Its classing of a given order agreed with a second analysis for all 137 antiferromagnets in our tests, and r²SCAN overstated the largest splitting by 40% in the one metal that we set against photoemission (Yang et al., arXiv:2405.12575)."}, "notes": ["These values belong to the calculated collinear order, which may well not be the real one, and another order would have others.", "The remaining notes are on the crystal's structure and ground state.", "A real form can lie above another if it is made at high pressure or temperature. DFT can also misrank two forms, as r²SCAN puts rutile above anatase, and hcp Co above bcc.", "The gap in r²SCAN is typically 20 to 30% too narrow, by our tests.", "r²SCAN can choose the wrong magnetic order, or give one to a crystal that really has none."], "caution": "The crystal's structure or ground state is in some doubt; see the notes after the results.", "values": {"is_altermagnet": true, "largest_spin_moment_within_a_sphere_μB": 6.98, "wave_type": "d", "mean_splitting_in_the_top_1_eV_of_filled_states_eV": 0.007, "mean_splitting_in_the_bottom_1_eV_of_empty_states_eV": 0.004, "largest_splitting_in_those_filled_states_eV": 0.034, "is_clearly_below_other_sorts_of_order": false, "best_other_order_less_best_altermagnet_meV_per_magnetic_atom": null}, "structure": {"cell": {"a": 19.02, "c": 7.794}, "sites": [["Gd", "6a", 0, 0, 0], ["Gd", "18b", 0.006, 0.234, 0.2152], ["Si", "18b", 0.1474, 0.4676, 0.3296], ["S", "18b", 0.0652, 0.3982, 0.5275], ["S", "18b", 0.0856, 0.203, 0.5107], ["S", "18b", 0.1244, 0.0619, 0.2491], ["S", "18b", 0.151, 0.3802, 0.1685]], "relaxed_in": "r²SCAN", "starting_structure": "a calculated one from the Materials Project"}, "ground_state": {"method": "r²SCAN", "program": "dft", "energy_above_hull_meV_per_atom": 15, "magnetic_order": "antiferromagnetic", "kind_of_order_is_decided_in_this_method": false}, "notes_on_the_results": {"notes": ["In the calculated order, spins are opposed in all of the Gd1–Gd1 pairs at 3.90 Å and in 2/3 of the Gd2–Gd2 pairs at 4.26 Å. An element's sites are numbered as they come in the structure. The real crystal's pattern can be another.", "It is an altermagnet, of d-wave type. No translation or inversion takes one spin's atoms to the other's, but a glide reflection does. So the two spins' bands are split, with a sign that changes across two surfaces through Γ. Of the orders that were searched, the best that isn't an altermagnet came out no higher than it. An order that alternates from cell to cell is no altermagnet. For each of the 5 distinct ways to double the cell, the one that is most like this order was also run, with no atom moved from this order's own relaxed structure. The lowest of those, which alternates across the (110) planes, lies within 0.5 meV per Gd of it, which is too close to rank.", "The splittings leave out spin–orbit coupling, and are between each band and the same band of the other spin at its k-point. A mean splitting is over a mesh of 251 k-points that is skewed to keep off the planes where symmetry allows no splitting. The largest splitting found in the top 1 eV of the filled states is 0.034 eV, between −0.96 and −0.93 eV from the valence top, at a point near k = (0.51, 0.11, 0.25). Bands are paired in order of energy, which understates a splitting where they cross. Here k is in the reciprocal axes of the conventional cell.", "The remaining notes are on the crystal's structure and ground state.", "The crystal lies 15 meV per atom above another structure of this formula, a measured one (COD 1535101) in space group P2_1/c.", "The magnetic order is undecided, since the lowest states are too close to rank with confidence."]}, "run_times": {"this_property": ["r²SCAN single point with band energies (38 atoms, 80 k-points, bands at 125 k-points, spin-polarised): 11 min on 16 vCPUs (Intel Xeon).", "r²SCAN single point, 6 runs (spin-polarised): from 53 s (38 atoms, 32 k-points) to 3.4 min (76 atoms, 16 k-points) on 16 vCPUs (Intel Xeon), summing to 14 min.", "Together these used 6.5 vCPU-hours."]}}